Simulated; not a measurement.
{"formula": "NbVW6", "space_group": "P4/mmm", "property": "optical response and colour of a metal", "method": {"name": "r²SCAN", "program": "dft", "known_error": "In our tests on 21 metals, its reflectance near 633 nm missed the measured one by 4 percentage points in the median, but by 19 to 28 in copper, TiN and AuAl₂, and in an earlier test by 38 in VN."}, "notes": ["The spectrum is that of independent particles, without local fields or spin–orbit coupling. The free electrons' damping isn't calculated, but taken as 0.1 eV. The transitions between bands are smeared by 0.1 eV, and their lifetimes, which would smooth peaks and dips, are left out.", "A reflectance is a flat surface's at normal incidence, and the colour is that of its mirror reflection in daylight. They and ε are means over polarisations. The film is free-standing and has that mean ε, and the sunlight is AM1.5G. The sphere is far smaller than the wavelength, and a value for a range is a mean over photon energy.", "The lowest plasmon is taken as the first energy at which ε₁ rises through zero with an ε₂ under 2, or under 5 if that zero is sharp. The strongest peak of energy loss can lie far higher. Over 8 eV ε₁ often grazes zero, so the plasmon can be many eV wide, and another zero could have counted. Its energy hasn't been tested against measurement."], "structure": {"cell": {"a": 4.467, "c": 6.327}, "sites": [["Nb", "1a", 0, 0, 0], ["V", "1d", 0.5, 0.5, 0.5], ["W", "1b", 0, 0, 0.5], ["W", "1c", 0.5, 0.5, 0], ["W", "4i", 0, 0.5, 0.2545]], "relaxed_in": "r²SCAN", "starting_structure": "a calculated one from the Open Quantum Materials Database"}, "values": {"unscreened_plasma_energy_of_free_electrons_eV": 6.95, "polarisation_of_plasmon_and_onset": "none, as they are those of the mean ε", "lowest_plasmon_eV": 15.5, "interband_onset_eV": null, "reflectance_percent": {"450 nm": 53, "550 nm": 54, "633 nm": 58, "650 nm": 59}, "permittivity_at_633_nm": {"ε1": -2.3, "ε2": 24}, "interband_ε2": {"0.5 eV": 29, "0.75 eV": 31, "1 eV": 33, "1.25 eV": 33, "1.5 eV": 30, "2 eV": 23, "3 eV": 20, "5 eV": 22}, "plasmonic_quality_−ε1/ε2_at_633_nm": 0.1, "colour_CIELAB": {"L*": 79, "a*": 2, "b*": 2, "C*": 3}, "sunlight_absorbed_by_an_opaque_piece_percent": 37, "daylight_through_a_10_nm_film_percent": 20, "width_of_hyperbolic_range_eV": 0.0, "absorption_of_a_small_sphere_in_water_um2_per_um3": {"400 to 700 nm": 11, "700 to 1350 nm": 4.3}, "mean_interband_ε2_from_800_to_2500_nm": 31}, "ground_state": {"method": "r²SCAN", "program": "dft", "energy_above_hull_meV_per_atom": 12, "magnetic_order": "none"}, "notes_on_the_results": {"notes": ["The free electrons' plasma energy is 6.95 eV (6.9 across c and 7.0 along c). The mean ε₁ first rises through zero at 2.15 eV, but with an ε₂ of 22 that is too damped to count as a plasmon. The lowest zero that is sharp, or has little loss, is the plasmon at 15.50 eV.", "Up to 8 eV, the mean ε₂ of the transitions between bands has a local peak of 23 at 5.3 eV. It is already over 1 at 0.3 eV, the lowest energy that is looked at, so no onset is given. A clear window, in which it stays under 1 just above the plasmon, is looked for only where the plasmon lies under 5 eV.", "The absorption of a small sphere of it in water has no strong, clear peak between 0.5 and 5 eV, but rises to 24 μm² per μm³ by 5 eV. The sphere's plasmon needs ε₁ near −3.5 and a small ε₂."]}, "run_times": {"this_property": ["r²SCAN single point with independent-particle optics (8 atoms, 490 k-points, 245-point k-mesh for the optics, 135 bands, k·p interpolation between the k-points): 90 s on 4 vCPUs (AMD EPYC)."]}}